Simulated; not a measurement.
{"formula": "AgInF6", "space_group": "R-3", "property": "magnetic ordering temperature, exchange couplings and magnons", "method": {"name": "r²SCAN fit to collinear orders' energies, with a classical Monte Carlo", "program": "The DFT code and UppASD 6.0.2", "known_error": "Our tests had too few crystals with such spins to give its error."}, "notes": ["The couplings are from the energies of collinear orders, with the relaxed crystal held. 18 runs were made, in cells of up to 32 atoms. The k-meshes have 24 to 49 points.", "The magnons are from linear spin-wave theory without anisotropy.", "The Curie–Weiss temperature is much rougher than an ordering temperature, and can have the wrong sign where couplings compete.", "A coupling's neighbours are the number of such pairs that an atom of its first site has, on average.", "With the same couplings, quantum spins S would have mean-field and Curie–Weiss temperatures (S + 1)/S times as large as these classical ones.", "The remaining notes are on the crystal's structure and ground state.", "r²SCAN can choose the wrong magnetic order, or give one to a crystal that really has none."], "caution": "The crystal's structure or ground state is in some doubt; see the notes after the results.", "values": {"neel_temperature_K": 28, "mean_field_temperature_K": 35, "curie_weiss_temperature_K": -28, "model_keeps_the_order": true, "magnon_bandwidth_meV": 9.8, "fastest_magnon_speed_km_per_s": 6.0, "slowest_magnon_speed_km_per_s": 3.6, "mean_spins_with_what_they_induce_μB": {"Ag": 2.0}, "chief_couplings": [{"pair": "Ag–Ag", "distance_Å": 5.14, "neighbours": 6, "spins": "parallel", "J_meV": 0.19}, {"pair": "Ag–Ag", "distance_Å": 5.69, "neighbours": 6, "spins": "opposed", "J_meV": -1.04}, {"pair": "Ag–Ag", "distance_Å": 7.67, "neighbours": 6, "spins": "opposed", "J_meV": -0.3}, {"pair": "Ag–Ag", "distance_Å": 8.9, "neighbours": 6, "spins": "parallel", "J_meV": -0.03}, {"pair": "Ag–Ag", "distance_Å": 9.23, "neighbours": 6, "spins": "opposed", "J_meV": -0.01}]}, "structure": {"cell": {"a": 5.139, "c": 14.564}, "sites": [["Ag", "3a", 0, 0, 0], ["In", "3b", 0, 0, 0.5], ["F", "18f", 0.0025, 0.3459, 0.7504]], "relaxed_in": "r²SCAN", "starting_structure": "a calculated one from the Alexandria database"}, "ground_state": {"method": "r²SCAN", "program": "dft", "energy_above_hull_meV_per_atom": 41, "magnetic_order": "antiferromagnetic"}, "notes_on_the_results": {"notes": ["They are fitted to E = −Σ J e·e over pairs of unit vectors, so a positive J favours parallel spins. There are 6 couplings, out to 9.2 Å, which take in those of longer bonds. Of the couplings, 1 is too small to tell from none, and taken as none. The fit misses the energies by 0.01 meV per spin, where those energies span 8.1 meV per spin. Divalent silver is like divalent copper, for which KCuF₃ came out over four times too warm, and it has hardly been tested here.", "All of one atom's couplings add up to: Ag +9.07 meV. In such a sum each counts as positive where it favours this order. In the model, parallel spins lie 8.1 meV per spin above this order, with the structure held.", "In the model this order is stable against every small turn, so no spiral, canting or other order lies lower.", "The remaining notes are on the crystal's structure and ground state.", "Without a U, the gap in r²SCAN of a compound with moments on an open d shell can be several times too narrow."]}, "run_times": {"this_property": ["r²SCAN single point, 2 runs (16 atoms, 49 k-points, spin-polarised): 8 to 10 s each on 4 vCPUs (AMD EPYC).", "r²SCAN single point, 16 runs (spin-polarised): from 6 s (16 atoms, 48 k-points) to 30 s (32 atoms, 24 k-points) on 16 vCPUs, summing to 3.0 min.", "UppASD, classical Heisenberg Monte Carlo temperature scan with the model's ground state and spin waves (2 spins and 30 couplings per cell, supercells of some thousands of spins): 15 s on 16 vCPUs (Intel Xeon).", "Together these used 53 vCPU-minutes."]}}